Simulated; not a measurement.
{"formula": "Ga4SbAs3", "space_group": "P-43m", "property": "phonon spectrum", "method": {"name": "harmonic phonons by finite displacements in r²SCAN+rVV10", "program": "The DFT code for the forces and phonopy 4.13 for the interpolation, with our own scripts for the force constants and sums", "known_error": "In our tests of r²SCAN on insulators without moments, the highest optical frequency at Γ, without any longitudinal shift, was typically 1.3% from the measured one (91 crystals) and the entropy at 298 K 1.2% (62), with nine in ten within about 6 and 4%, but one soft polar mode was 30% too low."}, "notes": ["The force constants are from frozen waves at 4 distinct wavevectors, on a superlattice that is at least 11 Å across.", "The LO–TO splitting is from Born charges and ε∞ found by perturbation theory with r²SCAN.", "The optical frequencies at Γ are without the shift of the longitudinal modes.", "The sums over the modes are given whether or not the crystal survives to each temperature, and leave out anharmonicity and thermal expansion.", "An instability between the calculated wavevectors could be missed, as could a weak one to a uniform strain.", "The Debye temperature is that of a Debye spectrum with the same mean frequency, and can lie far from the usual one, which rests on the sound waves.", "The dispersion's lines are in the reciprocal axes of the conventional cell, and run from Γ up to the wave that doubles the primitive cell. A point with * is interpolated, which is least sure for the lowest branches, and can make a real mode imaginary. At ζ = 0 the longitudinal modes have their shift for that direction.", "The values leave out spin–orbit coupling.", "The remaining notes are on the crystal's structure and ground state.", "With spin–orbit coupling a gap in r²SCAN+rVV10 is usually too narrow, so it needn't be nearer the real one than the gap without."], "caution": "The crystal's structure or ground state is in some doubt; see the notes after the results.", "values": {"has_imaginary_modes": false, "highest_frequency_cm-1": 273, "optical_frequencies_at_gamma_cm-1": [71, 71, 71, 74, 74, 74, 206, 206, 206, 224, 224, 238, 238, 238, 240, 240, 240, 240, 256, 256, 256], "highest_longitudinal_frequency_at_gamma_cm-1": 273, "frequencies_at_zone_boundary_cm-1": {"R": [53, 53, 53, 58, 58, 58, 58, 58, 191, 191, 191, 209, 223, 223, 223, 231, 246, 246, 246, 246, 246, 252, 252, 252], "X": [62, 62, 68, 68, 94, 94, 98, 107, 124, 128, 183, 183, 193, 203, 238, 238, 239, 241, 245, 245, 252, 252, 261, 268], "M": [65, 65, 70, 73, 93, 97, 97, 101, 146, 149, 149, 162, 220, 220, 227, 228, 241, 242, 242, 246, 252, 258, 258, 258]}, "dispersion_cm-1": {"(ζ, 0, 0)": {"ζ = 0": [0, 0, 0, 71, 71, 71, 74, 74, 74, 206, 206, 206, 224, 224, 238, 238, 238, 240, 241, 241, 241, 256, 256, 273], "ζ = 1/8*": [20, 20, 33, 72, 72, 75, 76, 76, 78, 195, 202, 202, 220, 225, 238, 238, 239, 241, 241, 242, 242, 255, 255, 273], "ζ = 1/4*": [38, 38, 64, 73, 73, 83, 83, 85, 89, 176, 194, 194, 210, 218, 238, 238, 240, 241, 246, 246, 249, 252, 252, 272], "ζ = 3/8*": [53, 53, 72, 72, 90, 90, 91, 100, 101, 152, 187, 187, 198, 208, 238, 238, 239, 241, 246, 246, 251, 251, 257, 270], "ζ = 1/2": [62, 62, 68, 68, 94, 94, 98, 107, 124, 128, 183, 183, 193, 203, 238, 238, 239, 241, 245, 245, 252, 252, 261, 268]}, "(ζ, ζ, 0)": {"ζ = 0": [0, 0, 0, 71, 71, 71, 74, 74, 74, 206, 206, 206, 224, 224, 238, 238, 238, 240, 241, 241, 241, 256, 256, 273], "ζ = 1/8*": [23, 30, 48, 73, 74, 76, 77, 78, 84, 191, 193, 199, 219, 226, 236, 238, 240, 241, 242, 244, 245, 254, 256, 270], "ζ = 1/4*": [43, 58, 76, 79, 82, 84, 87, 91, 101, 167, 171, 187, 208, 224, 232, 238, 240, 242, 246, 249, 249, 254, 254, 263], "ζ = 3/8*": [57, 73, 75, 79, 83, 92, 94, 105, 124, 152, 156, 174, 209, 221, 229, 238, 239, 243, 244, 249, 250, 256, 257, 258], "ζ = 1/2": [65, 65, 70, 73, 93, 97, 97, 101, 146, 149, 149, 162, 220, 220, 227, 228, 241, 242, 242, 246, 252, 258, 258, 258]}, "(ζ, ζ, ζ)": {"ζ = 0": [0, 0, 0, 71, 71, 71, 74, 74, 74, 206, 206, 206, 224, 224, 238, 238, 238, 240, 241, 241, 241, 256, 256, 273], "ζ = 1/8*": [30, 30, 61, 73, 73, 75, 82, 85, 85, 188, 188, 192, 223, 223, 235, 238, 238, 241, 244, 246, 246, 255, 255, 269], "ζ = 1/4*": [49, 49, 72, 72, 74, 90, 97, 97, 119, 168, 168, 177, 219, 219, 229, 238, 238, 243, 247, 249, 249, 254, 254, 259], "ζ = 3/8*": [55, 55, 63, 63, 64, 70, 75, 75, 167, 180, 180, 192, 221, 221, 228, 239, 243, 243, 248, 248, 249, 251, 254, 254], "ζ = 1/2": [53, 53, 53, 58, 58, 58, 58, 58, 191, 191, 191, 209, 223, 223, 223, 231, 246, 246, 246, 246, 246, 252, 252, 252]}}, "density_of_states": {"bin_width_cm-1": 20, "percent_of_modes": [0, 1, 5, 15, 12, 3, 2, 3, 6, 4, 6, 13, 29, 2]}, "mean_frequency_cm-1": 172, "mean_frequency_by_element_cm-1": {"Ga": 173, "Sb": 143, "As": 181}, "debye_temperature_of_the_mean_frequency_K": 331, "widest_gap_cm-1": 0, "zero_point_energy_meV_per_atom": 32.1, "vibrational_free_energy_meV_per_atom": {"50 K": 31, "100 K": 27, "200 K": 8, "298 K": -22, "600 K": -156, "1000 K": -394}, "vibrational_entropy_J_per_K_mol_atoms": {"50 K": 4.0, "100 K": 11.7, "200 K": 24.7, "298 K": 33.7, "600 K": 50.5, "1000 K": 63.1}, "isochoric_heat_capacity_J_per_K_mol_atoms": {"50 K": 7.3, "100 K": 15.2, "200 K": 21.6, "298 K": 23.3, "600 K": 24.5, "1000 K": 24.8}, "isochoric_specific_heat_at_298_K_J_per_g_K": 0.298, "mean_on_site_force_constant_N_per_m": {"Ga": 147, "Sb": 188, "As": 170}, "rms_displacement_along_one_axis_at_298_K_Å": {"Ga": 0.096, "Sb": 0.089, "As": 0.088}, "rms_displacement_along_one_axis_at_0_K_Å": {"Ga": 0.044, "Sb": 0.037, "As": 0.041}}, "structure": {"cell": {"a": 5.764}, "sites": [["Ga", "4e", 0.2584, 0.2584, 0.2584], ["Sb", "1a", 0, 0, 0], ["As", "3c", 0, 0.5, 0.5]], "relaxed_in": "r²SCAN+rVV10", "starting_structure": "an ordered model of a disordered alloy, made by putting other elements into a structure from the Materials Project or the Crystallography Open Database and relaxing it with the learned potential PET-OMat"}, "ground_state": {"method": "r²SCAN+rVV10", "program": "dft", "energy_above_hull_meV_per_atom": 29, "magnetic_order": "none"}, "notes_on_the_results": {"notes": ["The zone's boundary is listed only where a wave doubles the cell. The softest mode there has 48% of its kinetic energy on Sb, 40% on Ga and 13% on As. Sb moves furthest.", "The spectrum has no gap wider than 6 cm⁻¹.", "The remaining notes are on the crystal's structure and ground state.", "In r²SCAN+rVV10, a gap as narrow as this crystal's is often half the real one, or less."]}, "run_times": {"this_property": ["r²SCAN+rVV10 single point (8 atoms, 432 k-points): 13 s on 4 vCPUs (AMD EPYC).", "r²SCAN+rVV10 single point, 14 runs: from 18 s (8 atoms, 432 k-points) to 51 s (16 atoms, 6×6×6 k-mesh) on 16 vCPUs (AMD EPYC), summing to 8.4 min.", "r²SCAN DFPT permittivity and Born charges with their ground state (8 atoms, 256 k-points, further k-points of its own for the field's response): 22 s on 16 vCPUs (AMD EPYC).", "phonopy, phonon spectrum and thermal properties from given force constants (8 atoms): 2 s on 4 vCPUs (AMD EPYC).", "phonopy, phonon density of states from given force constants (8 atoms): 2 s on 4 vCPUs (AMD EPYC).", "phonopy, phonon dispersion from given force constants (8 atoms): 1 s on 4 vCPUs (AMD EPYC).", "Together these used 2.3 vCPU-hours."]}}